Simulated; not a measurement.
{"formula": "Rb2ThUN4", "space_group": "P2/m", "property": "spin–orbit splittings at the band edges", "method": {"name": "r²SCAN with spin–orbit coupling", "program": "dft", "known_error": "In our tests on 11 semiconductors with no atom heavier than tellurium, r²SCAN's split-off energies were typically 5% under the measured ones (in Carrier and Wei, arXiv:cond-mat/0403409), while its gaps are usually too narrow, and its spin splittings have had only one test against measurement (Sakano et al., arXiv:1205.3005)."}, "notes": ["The bands, and so the gap, were made self-consistent with spin–orbit coupling, with no atom moved.", "The crystal has an inversion, which with time reversal keeps every level twofold, so no band's spins are split.", "Coordinates of k are in the reciprocal axes of the conventional cell.", "The remaining notes are on the crystal's structure and ground state.", "In our tests against measurement, r²SCAN bound U₂N₃ too strongly, by 0.12 to 0.15 eV per atom, though it had UN's formation energy right.", "The gap in r²SCAN is typically 20 to 30% too narrow, by our tests.", "With spin–orbit coupling a gap in r²SCAN is usually too narrow, so it needn't be nearer the real one than the gap without."], "structure": {"cell": {"a": 6.253, "b": 3.648, "c": 7.027, "beta": 107.17}, "sites": [["Rb", "1a", 0, 0, 0], ["Rb", "1e", 0.5, 0.5, 0], ["Th", "1f", 0, 0.5, 0.5], ["U", "1g", 0.5, 0, 0.5], ["N", "2m", 0.2532, 0, 0.6531], ["N", "2n", 0.3, 0.5, 0.3449]], "relaxed_in": "r²SCAN", "starting_structure": "a calculated one from the Alexandria database"}, "values": {"r²SCAN_gap_without_the_coupling_eV": 1.35, "r²SCAN_gap_with_the_coupling_eV": 1.0, "valence_top_at": "Γ", "conduction_bottom_at": "zone-boundary point k = (0.5, 0, −0.5)", "valence_spin_splitting_meV": 0, "valence_spin_splitting_coefficient_α_eV_Å": 0, "conduction_spin_splitting_meV": 0, "conduction_spin_splitting_coefficient_α_eV_Å": 0}, "ground_state": {"method": "r²SCAN", "program": "dft", "energy_above_hull_meV_per_atom": 1, "magnetic_order": "none"}, "notes_on_the_results": {"notes": ["Without the coupling, neither edge is a threefold level that lies clear of the other bands, so no split-off energy is given."]}, "run_times": {"this_property": ["r²SCAN+SOC single point with band energies (8 atoms, 60 k-points, with a search for the band edges over many further k-points): 9 s on 16 vCPUs (Intel Xeon)."]}}